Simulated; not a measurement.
{"formula": "Cd4OS3", "space_group": "Pmn2_1", "property": "second-order optical susceptibility", "method": {"name": "r²SCAN perturbation theory to third order, for the electrons at low frequency with the ions held", "program": "The DFT code for the response for the crystal's structure, with our own scripts for the figures over directions", "known_error": "In our tests on CdTe, ZnGeP₂, GaAs and ZnO, whose gaps in r²SCAN are under 1.5 eV, the largest entries were 1.2, 1.2, 1.35 and 3.2 times those measured with infrared light (ZnO's by Zu et al., arXiv:2304.14532), and a smaller entry was far rougher."}, "notes": ["The response has local fields but no excitons, and keeps r²SCAN's own gap, which is about 1.1 eV on its k-mesh, though a mesh can miss the band edges.", "d is half of χ⁽²⁾, in Voigt's notation with x, y and z along a, b and c. Symmetry, and Kleinman's at low frequency, gives the entries that aren't listed, and all change sign in the inverted crystal.", "A powder's d is Kurtz and Perry's root mean square over orientations, which ignores phase matching. The largest d is a size, without its sign.", "The remaining notes are on the crystal's structure and ground state.", "The gap of an oxide of Zn, Cd, In or tetravalent Sn in r²SCAN is often half the real one."], "values": {"powder_d_pm_per_V": 0.41, "largest_d_with_pump_and_harmonic_polarised_alike_pm_per_V": 0.91, "light_polarised_for_that_d": "along c", "d_pm_per_V": {"d33": 0.91, "d32": 0.13, "d31": -0.01}, "refractive_indices_for_light_polarised": {"along a": 2.348, "along b": 2.359, "along c": 2.381}, "miller_ratio_pm_per_V": 0.004}, "structure": {"cell": {"a": 8.03, "b": 6.96, "c": 6.507}, "sites": [["Cd", "2a", 0, 0.1262, 0], ["Cd", "2a", 0, 0.8214, 0.4485], ["Cd", "4b", 0.2285, 0.6793, 0.0023], ["O", "2a", 0, 0.8263, 0.1096], ["S", "2a", 0, 0.1543, 0.6091], ["S", "4b", 0.2465, 0.3294, 0.1117]], "relaxed_in": "r²SCAN", "starting_structure": "a calculated one from the Alexandria database"}, "ground_state": {"method": "r²SCAN", "program": "dft", "energy_above_hull_meV_per_atom": 37, "magnetic_order": "none"}, "notes_on_the_results": {"notes": ["Miller's ratio is the powder's d over the cube of the mean linear susceptibility. The run bounds its own numerical error at 0.01 pm/V in an entry of d, which leaves out the errors of the cutoff and the PAW data.", "The structure was relaxed with older ones."]}, "run_times": {"this_property": ["r²SCAN DFPT Raman tensors and χ⁽²⁾ with their ground state (16 atoms, 48 k-points, further k-points of its own for the field's response): 27 min on 16 vCPUs (Intel Xeon)."]}}